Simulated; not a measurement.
{"material": "amorphous SiO₂/largely crystalline HfO₂ with an oxide layer of 50% Ce and 50% W", "family": "dipole layers between amorphous silica and largely crystalline hafnia", "design": {"dopant": "Ce", "codopant": "W", "share": 50}, "added_cations_1e14_per_cm2": {"Ce": 3.63, "W": 3.63}, "method": "Learned potentials made this structure. NEP89 quenched the two films, and PET-MAD relaxed them, and then, with every mass set to 25 u, melted the middle of the stack at 5000 K, held it at 3200 K for 4.5 ps, cooled it to 1400 K in 9 ps and then to 100 K, and relaxed it. r²SCAN at 500 eV (PAW, Γ point, dipole correction) then relaxed it for up to 12 steps, towards 0.12 eV/Å. Atoms tagged 0 stayed where the potentials put them, and those tagged 2 moved as one body. The undoped stacks' and crystalline oxides' values were calculated beforehand in the DFT code, with the same PAW files. A threshold shift is the vacuum step of a blank, which is the same stack with a layer of HfO₂, less this stack's.", "check_against_measurements": "This method missed its check: for six elements, differences between mean shifts were 0.32 V off, where 0.25 was allowed and predicting no change gives 0.44. That supports a large change's direction, and not its size. The other quantities are unchecked. No measured shift was compared for Ce. No measured shift was compared for W.", "limits": "There is no silicon channel, gate metal or fixed charge, and the layer was put at the interface by hand. The potentials have no explicit long-range electrostatics. PET-MAD's energies favour large dipoles more than r²SCAN's do, so it probably exaggerates differences between layers. The slab's free faces can set its gap. The melt's height is fixed by an assumed volume for each oxide, which the added thickness mostly repeats.", "note": "This is one small glass. Its step scatters from glass to glass by 0.6 to 1.2 V, depending on the layer, so only the mean of many is a prediction. A state's shares are as the DFT code divides it among the atoms, and another division would give other shares.", "zero_of_the_shifts": "The blank only adds HfO₂ to HfO₂, which should shift nothing, yet its vacuum step lies 0.26 ± 0.05 V from that of the stack with no layer, for an unknown cause. So the zero of these shifts is unsure by about that much, and those from the blank were mostly more negative than the measured ones.", "threshold_shift_of_all_cells_V": {"mean": -0.465, "standard_error": 0.059, "cells": 124, "mean_from_the_stack_with_no_layer": -0.196}, "r2SCAN": {"vacuum_step_hafnia_less_silica_eV": -1.297, "slab_gap_eV": 1.353, "highest_filled_state_shares": {"O": 0.95, "Si": 0.0, "Hf": 0.05, "W": 0.0, "Ce": 0.0}, "lowest_empty_state_shares": {"O": 0.05, "Si": 0.0, "Hf": 0.0, "W": 0.0, "Ce": 0.95}, "threshold_shift_V": -1.089, "largest_force_left_eV_per_angstrom": 0.119, "dopants": {"Ce": {"effective_coordination_number": 5.35, "oxygen_bond_angstrom": 2.254, "share_of_its_oxygens_on_Si": 0.33, "share_of_its_oxygens_on_Hf": 0.33}, "W": {"effective_coordination_number": 4.53, "oxygen_bond_angstrom": 1.837, "share_of_its_oxygens_on_Si": 0.16, "share_of_its_oxygens_on_Hf": 0.47}}, "Si_O_Si_bridges": 44, "oxygens_on_one_Si": 8, "O_O_bonds": 0}, "structure_from_the_learned_potentials": {"cell_angstrom": [10.5, 10.5, 30.0], "elements": "O Si Si Si O O O Si O O O Si Si O Si O Si Si Si O Si O O Si O O O Si Si O O O O O Si O O Si O O Si O O O O Si O O Si O O O O Si O Si O O O Si Si O O Si O O O O O O O O Hf O O Hf O O O O Hf O O Hf Hf O Hf O O O Hf O Hf O O O O O Hf O Hf O O O Hf O O Hf O O Hf Hf O O Hf O O O O Hf Hf O O O O Hf O Hf O O Hf O O O Hf O O O Hf O Hf O O Hf O O O O O W O O O O O O W Ce O O O O Ce O W Ce O O Ce O O W", "tags": "1110001111100100011011100101100111000101100000110010101100000111001000012121221112122112221111122121211122121111212222112211112222121122222211211111111111111111111111111111", "positions_angstrom": [[0.358, 7.574, 15.116], [4.808, 3.208, 11.147], [6.411, 7.362, 9.081], [1.159, 3.825, 5.893], [6.919, 7.622, 5.909], [6.469, 1.469, 6.13], [10.216, 4.218, 9.867], [9.138, 3.674, 10.954], [10.166, 2.178, 14.666], [10.344, 0.325, 12.789], [2.975, 8.004, 10.431], [8.874, 3.632, 6.219], [10.361, 4.846, 8.394], [6.164, 3.246, 15.5], [3.841, 4.795, 5.697], [1.033, 4.197, 7.48], [7.846, 0.888, 6.808], [8.244, 1.121, 9.854], [4.068, 9.14, 9.908], [4.77, 3.497, 5.298], [6.894, 5.533, 11.618], [9.841, 0.961, 9.845], [1.895, 9.071, 12.755], [8.081, 8.376, 6.793], [1.217, 0.791, 8.13], [8.382, 4.898, 11.695], [1.856, 8.238, 7.311], [3.194, 8.462, 12.011], [0.492, 0.005, 9.322], [8.982, 2.022, 6.512], [10.392, 9.069, 8.762], [5.837, 4.34, 11.624], [5.522, 8.505, 9.778], [6.516, 6.471, 12.868], [2.26, 1.358, 7.027], [3.602, 4.779, 7.296], [3.718, 9.927, 8.52], [9.571, 1.717, 13.212], [2.317, 4.683, 5.105], [8.055, 2.702, 10.215], [3.471, 2.113, 13.431], [7.567, 8.204, 8.352], [1.594, 2.268, 5.878], [10.159, 4.002, 5.267], [4.715, 6.122, 5.375], [6.066, 3.047, 6.181], [3.584, 3.15, 12.223], [7.678, 0.069, 10.92], [0.318, 7.854, 7.786], [0.245, 6.421, 8.56], [1.472, 10.459, 10.642], [8.157, 9.908, 6.252], [2.191, 1.144, 13.129], [4.162, 3.597, 8.239], [9.917, 2.83, 12.093], [5.462, 7.418, 13.663], [7.372, 3.883, 5.657], [3.384, 2.216, 7.84], [7.768, 0.681, 8.393], [3.17, 9.232, 7.144], [5.41, 7.195, 6.385], [4.103, 3.812, 9.806], [6.876, 6.336, 10.204], [1.342, 0.036, 12.264], [5.585, 6.609, 7.9], [2.811, 0.039, 6.251], [5.492, 1.761, 11.096], [9.612, 7.793, 6.665], [8.996, 4.578, 7.541], [4.389, 8.449, 6.453], [5.712, 3.369, 7.753], [4.0, 7.401, 12.88], [4.142, 10.493, 24.467], [1.961, 7.404, 18.964], [5.615, 10.494, 23.082], [3.154, 0.03, 20.789], [2.85, 8.751, 24.839], [8.135, 6.993, 22.887], [6.335, 0.749, 15.918], [6.989, 8.747, 21.223], [0.441, 1.603, 19.499], [8.138, 3.494, 22.889], [9.522, 8.421, 20.804], [4.142, 3.494, 24.469], [6.726, 5.247, 23.373], [4.257, 1.894, 20.688], [1.351, 7.223, 16.899], [5.61, 6.995, 23.079], [0.043, 1.743, 24.89], [0.043, 8.745, 24.892], [3.321, 9.653, 17.475], [7.068, 5.222, 21.342], [8.088, 3.588, 20.644], [4.82, 2.186, 17.615], [1.847, 5.276, 21.218], [2.889, 10.495, 22.881], [5.29, 8.743, 24.895], [1.725, 8.805, 21.184], [9.394, 3.494, 24.47], [6.994, 10.439, 19.247], [1.476, 5.248, 23.368], [1.689, 1.645, 21.161], [1.939, 0.014, 19.149], [9.022, 5.265, 19.762], [1.48, 1.746, 23.366], [0.358, 6.997, 23.077], [3.153, 7.996, 16.355], [6.73, 1.744, 23.375], [4.45, 7.038, 18.949], [4.484, 10.351, 19.076], [5.76, 8.649, 19.464], [8.202, 6.878, 20.781], [5.614, 3.495, 23.082], [4.402, 5.41, 21.054], [1.479, 8.746, 23.365], [0.363, 10.496, 23.076], [0.041, 5.245, 24.892], [5.288, 5.245, 24.895], [5.989, 8.934, 13.627], [3.323, 3.865, 20.912], [9.392, 6.995, 24.469], [8.14, 10.488, 22.889], [7.312, 7.326, 19.069], [1.248, 9.386, 17.116], [3.309, 0.502, 16.137], [8.326, 10.448, 20.765], [2.887, 3.496, 22.885], [9.397, 10.492, 24.468], [8.101, 5.247, 24.843], [8.103, 1.746, 24.844], [0.472, 8.766, 19.446], [2.847, 5.25, 24.839], [4.282, 8.703, 20.931], [3.068, 5.678, 16.996], [6.728, 8.744, 23.372], [2.883, 7.004, 22.883], [0.362, 3.497, 23.077], [2.851, 1.747, 24.838], [4.139, 6.996, 24.468], [5.291, 1.744, 24.895], [3.128, 6.968, 20.687], [9.407, 1.995, 20.696], [8.101, 8.744, 24.845], [5.786, 1.602, 19.4], [5.161, 6.84, 15.15], [6.091, 5.714, 17.28], [9.806, 10.427, 19.39], [1.914, 2.791, 16.726], [10.219, 1.523, 17.392], [4.996, 1.97, 15.835], [0.695, 3.561, 19.0], [9.348, 10.095, 15.517], [0.553, 5.332, 17.029], [5.316, 8.573, 17.33], [3.499, 2.852, 14.871], [6.941, 1.666, 21.224], [9.242, 8.382, 14.927], [8.222, 2.147, 16.02], [4.128, 9.786, 11.457], [8.079, 7.347, 15.823], [4.787, 1.198, 13.787], [8.006, 1.51, 13.553], [0.913, 0.769, 15.907], [3.237, 3.986, 18.904], [1.845, 4.181, 17.736], [8.5, 5.923, 17.582], [10.046, 7.566, 18.008], [7.08, 3.086, 19.032], [6.33, 0.228, 12.5], [8.611, 4.014, 16.575], [8.806, 8.406, 13.274], [4.715, 6.772, 16.999]]}, "structure_after_r2SCAN": {"cell_angstrom": [10.5, 10.5, 30.0], "elements": "O Si Si Si O O O Si O O O Si Si O Si O Si Si Si O Si O O Si O O O Si Si O O O O O Si O O Si O O Si O O O O Si O O Si O O O O Si O Si O O O Si Si O O Si O O O O O O O O Hf O O Hf O O O O Hf O O Hf Hf O Hf O O O Hf O Hf O O O O O Hf O Hf O O O Hf O O Hf O O Hf Hf O O Hf O O O O Hf Hf O O O O Hf O Hf O O Hf O O O Hf O O O Hf O Hf O O Hf O O O O O W O O O O O O W Ce O O O O Ce O W Ce O O Ce O O W", "tags": "1110001111100100011011100101100111000101100000110010101100000111001000012121221112122112221111122121211122121111212222112211112222121122222211211111111111111111111111111111", "positions_angstrom": [[0.217, 7.579, 15.062], [4.738, 3.246, 11.15], [6.407, 7.362, 9.08], [1.159, 3.825, 5.893], [6.919, 7.622, 5.909], [6.469, 1.469, 6.13], [10.187, 4.235, 9.876], [9.091, 3.694, 10.948], [10.047, 2.182, 14.658], [10.254, 0.317, 12.783], [2.921, 8.021, 10.4], [8.874, 3.632, 6.219], [10.361, 4.846, 8.394], [6.0, 3.257, 15.472], [3.841, 4.795, 5.697], [1.033, 4.197, 7.48], [7.846, 0.888, 6.808], [8.222, 1.14, 9.852], [4.049, 9.128, 9.899], [4.77, 3.497, 5.298], [6.846, 5.541, 11.623], [9.819, 0.98, 9.83], [1.833, 9.098, 12.741], [8.081, 8.376, 6.793], [1.217, 0.791, 8.13], [8.338, 4.906, 11.717], [1.856, 8.238, 7.311], [3.118, 8.476, 11.981], [0.464, 0.015, 9.308], [8.982, 2.022, 6.512], [10.392, 9.069, 8.762], [5.796, 4.338, 11.652], [5.502, 8.488, 9.791], [6.44, 6.493, 12.858], [2.26, 1.358, 7.027], [3.602, 4.779, 7.296], [3.718, 9.927, 8.52], [9.483, 1.717, 13.196], [2.317, 4.683, 5.105], [8.016, 2.724, 10.195], [3.352, 2.154, 13.41], [7.567, 8.204, 8.352], [1.594, 2.268, 5.878], [10.159, 4.002, 5.267], [4.715, 6.122, 5.375], [6.066, 3.047, 6.181], [3.5, 3.197, 12.211], [7.634, 0.126, 10.94], [0.318, 7.854, 7.786], [0.245, 6.421, 8.56], [1.426, 10.477, 10.638], [8.157, 9.908, 6.252], [2.08, 1.183, 13.093], [4.162, 3.597, 8.239], [9.855, 2.823, 12.084], [5.368, 7.43, 13.643], [7.372, 3.883, 5.657], [3.384, 2.216, 7.84], [7.768, 0.681, 8.393], [3.17, 9.232, 7.144], [5.41, 7.195, 6.385], [4.076, 3.858, 9.797], [6.856, 6.322, 10.199], [1.256, 0.054, 12.246], [5.585, 6.609, 7.9], [2.811, 0.039, 6.251], [5.374, 1.778, 11.088], [9.612, 7.793, 6.665], [8.996, 4.578, 7.541], [4.389, 8.449, 6.453], [5.712, 3.369, 7.753], [3.921, 7.403, 12.836], [3.942, 10.501, 24.419], [1.781, 7.425, 18.905], [5.414, 10.502, 23.034], [2.963, 0.042, 20.744], [2.65, 8.758, 24.792], [7.935, 7.0, 22.84], [6.172, 0.777, 15.92], [6.799, 8.746, 21.172], [0.252, 1.612, 19.471], [7.938, 3.501, 22.841], [9.334, 8.41, 20.746], [3.942, 3.502, 24.422], [6.526, 5.254, 23.326], [4.058, 1.914, 20.633], [1.198, 7.224, 16.855], [5.41, 7.002, 23.032], [-0.157, 1.751, 24.842], [-0.157, 8.753, 24.845], [3.166, 9.653, 17.45], [6.874, 5.225, 21.286], [7.893, 3.593, 20.599], [4.627, 2.219, 17.597], [1.646, 5.292, 21.153], [2.689, 10.502, 22.834], [5.09, 8.75, 24.847], [1.527, 8.825, 21.129], [9.194, 3.501, 24.422], [6.818, 10.45, 19.199], [1.276, 5.256, 23.32], [1.493, 1.656, 21.116], [1.76, 0.042, 19.09], [8.832, 5.273, 19.712], [1.28, 1.753, 23.319], [0.158, 7.005, 23.029], [2.985, 8.015, 16.303], [6.53, 1.752, 23.327], [4.271, 7.049, 18.905], [4.31, 10.359, 19.05], [5.578, 8.652, 19.425], [8.012, 6.881, 20.742], [5.414, 3.502, 23.035], [4.199, 5.413, 21.018], [1.278, 8.754, 23.318], [0.163, 10.503, 23.029], [-0.159, 5.253, 24.845], [5.088, 5.253, 24.848], [5.887, 8.948, 13.626], [3.12, 3.872, 20.871], [9.192, 7.002, 24.422], [7.94, 10.496, 22.842], [7.128, 7.32, 19.02], [1.086, 9.396, 17.069], [3.166, 0.511, 16.118], [8.128, 10.462, 20.721], [2.687, 3.504, 22.838], [9.197, 10.499, 24.421], [7.901, 5.254, 24.796], [7.903, 1.754, 24.797], [0.278, 8.772, 19.405], [2.647, 5.258, 24.791], [4.092, 8.71, 20.891], [2.91, 5.682, 16.926], [6.528, 8.752, 23.325], [2.683, 7.011, 22.836], [0.162, 3.504, 23.03], [2.651, 1.755, 24.791], [3.939, 7.004, 24.42], [5.091, 1.752, 24.848], [2.943, 6.972, 20.643], [9.213, 2.004, 20.652], [7.901, 8.751, 24.798], [5.6, 1.608, 19.364], [5.018, 6.848, 15.118], [5.913, 5.715, 17.247], [9.628, 10.437, 19.37], [1.745, 2.773, 16.711], [10.024, 1.528, 17.349], [4.811, 1.989, 15.824], [0.499, 3.568, 18.957], [9.21, 10.072, 15.448], [0.389, 5.342, 16.987], [5.147, 8.582, 17.291], [3.334, 2.88, 14.854], [6.743, 1.675, 21.175], [9.095, 8.358, 14.853], [8.044, 2.169, 15.956], [4.082, 9.786, 11.442], [7.943, 7.294, 15.739], [4.656, 1.232, 13.78], [7.909, 1.534, 13.528], [0.758, 0.756, 15.901], [3.058, 4.037, 18.861], [1.663, 4.181, 17.705], [8.314, 5.946, 17.55], [9.866, 7.579, 17.948], [6.91, 3.077, 18.975], [6.216, 0.258, 12.479], [8.442, 4.027, 16.53], [8.721, 8.362, 13.184], [4.54, 6.772, 16.955]]}, "run_times": ["melt and quench of 2 cells with the learned potential PET-MAD, 64 runs (172 atoms): 3,196 to 5,453 s each on 4 vCPUs (AMD EPYC).", "r²SCAN relaxation, 128 runs (172 atoms): 432 to 8,788 s each on 16 vCPUs (AMD EPYC, Intel Xeon).", "HSE06 single point, 4 runs (172 atoms): 599 to 1,943 s each on 16 vCPUs (AMD EPYC, Intel Xeon)."]}